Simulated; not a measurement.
{"formula": "Ag2InGaTe4", "space_group": "I-42m", "property": "Bader charges", "method": {"name": "r²SCAN+rVV10, with Bader's analysis of the density", "program": "our DFT code", "known_error": "In our tests on over 100 crystals, our DFT code's and VASP's mean charges of an element differed by 0.01 e in the median, and by about 0.3 e at most, in perchlorates, where our DFT code's match a calculation with all the electrons."}, "notes": ["A Bader charge is not an oxidation state: in a salt it's usually smaller, and in an alloy it also counts how the atoms share the space.", "Our own script averages the atoms' charges, and gives any maximum of the density on a bond between two like atoms of a non-metal or metalloid to those atoms.", "The values leave out spin–orbit coupling.", "The remaining notes are on the crystal's structure and ground state.", "r²SCAN+rVV10 puts Cu's and Ag's filled d levels too high, so such a compound's gap is typically 0.6 to 1.1 eV too narrow, and can close.", "With spin–orbit coupling a gap in r²SCAN+rVV10 is usually too narrow, so it needn't be nearer the real one than the gap without."], "structure": {"cell": {"a": 6.249, "c": 12.999}, "sites": [["Ag", "4d", 0, 0.5, 0.25], ["In", "2a", 0, 0, 0], ["Ga", "2b", 0, 0, 0.5], ["Te", "8i", 0.2372, 0.2372, 0.3763]], "relaxed_in": "r²SCAN+rVV10", "starting_structure": "a calculated one from the Alexandria database"}, "values": {"mean_charges_e": {"Ag": 0.13, "In": 0.84, "Ga": 0.72, "Te": -0.45}, "mean_basin_volumes_Å3": {"Ag": 25.0, "In": 24.9, "Ga": 18.4, "Te": 40.1}}, "ground_state": {"method": "r²SCAN+rVV10", "program": "our DFT code", "energy_above_hull_meV_per_atom": 18, "magnetic_order": "none"}, "notes_on_the_results": {"notes": ["The remaining notes are on the crystal's structure and ground state.", "Another structure of this formula, one from the Materials Project in space group I-4, lies 17 meV per atom below the crystal."]}, "run_times": {"this_property": ["Our DFT code, r²SCAN+rVV10 single point with Bader charges (8 atoms, 147 k-points): 28 s on 4 vCPUs (AMD EPYC)."]}}